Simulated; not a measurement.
{"formula": "ZrNiSn", "space_group": "F-43m", "property": "piezoelectric response", "method": {"name": "r²SCAN, from the Berry phases and stresses of strained cells, the Born charges and the vibrations at Γ, at 0 K", "program": "dft", "known_error": "In our tests of r²SCAN on three crystals like wurtzite, d₃₃ was 2 to 20% from the measured one, and a soft crystal's coefficients, or those whose electrons' and atoms' parts largely cancel, can be much further off."}, "notes": ["The coefficients are the independent ones of one domain, in Voigt's notation, with x along a and y in the plane of a and b. e is for a held strain, and d for a free crystal. Both change sign in the inverted crystal.", "The values leave out spin–orbit coupling.", "The remaining notes are on the crystal's structure and ground state.", "In an intermetallic compound, boride, carbide or silicide of a transition metal, the gap in r²SCAN can be too wide as well as too narrow."], "caution": "The crystal's structure or ground state is in some doubt; see the notes after the results.", "structure": {"cell": {"a": 6.114}, "sites": [["Zr", "4a", 0, 0, 0], ["Ni", "4c", 0.25, 0.25, 0.25], ["Sn", "4b", 0.5, 0.5, 0.5]], "relaxed_in": "r²SCAN", "starting_structure": "a calculated one from the Materials Project"}, "values": {"largest_longitudinal_e_C_per_m2": 0.1, "largest_longitudinal_d_pC_per_N": 0.7, "largest_shear_d_pC_per_N": 1.2, "size_of_hydrostatic_d_pC_per_N": 0.0, "largest_longitudinal_g_mV_m_per_N": 3.1, "largest_thickness_coupling_k2_percent": 0.0, "largest_shear_thickness_coupling_k2_percent": 0.0, "largest_clamped_film_e31f_C_per_m2": 0.1, "largest_harvesting_figure_GPa": 0.05, "e_C_per_m2": {"e14": -0.09}, "d_pC_per_N": {"d14": -1.2}, "elastic_constants_GPa": {"C11": 257, "C12": 69.6, "C44": 73.5}}, "ground_state": {"method": "r²SCAN", "program": "dft", "energy_above_hull_meV_per_atom": 0, "magnetic_order": "none"}, "notes_on_the_results": {"notes": ["The longitudinal e is largest in size along [111], at −0.10 C/m². Of that, −0.04 comes from the electrons with the atoms held, and −0.06 from the atoms' shifts, to which the vibration at 197 cm⁻¹ (55% Sn and 35% Zr, by kinetic energy) gives −0.06.", "A plate's most nearly longitudinal thickness vibration has a coupling k² of under 0.1%, however the plate is cut. A shear thickness vibration's k² is under 0.1% in any cut.", "In a film that its substrate holds in the plane, the transverse coefficient e₃₁,f, which is the charge on its faces for a stretch in the plane, is up to 0.10 C/m² in size, with the film's normal along (x, y, z) = (0.40, 0.40, 0.82). With that normal, e₃₁,f is +0.10 C/m² for a stretch along (x, y, z) = (0.71, −0.71, 0.00), against +0.02 for one across that. Of the +0.10, +0.04 comes from the electrons with the atoms held, and +0.06 from the atoms' shifts, to which the vibration at 197 cm⁻¹ (55% Sn and 35% Zr, by kinetic energy) gives +0.06. The harvesting figure e₃₁,f²/ε is under 0.1 GPa.", "In size, the largest longitudinal d is 0.7 pC/N, along [111]. The largest voltage coefficient g of a plate with electrodes on its faces, which is d over the free crystal's permittivity, both along its normal, is 3.1 mV m/N, along [111]. The largest shear coefficient of any cut is 1.2 pC/N in size, with the field along [001], and the shear in the plane normal to the field. The crystal isn't polar, so an equal pressure on all sides gives no polarisation.", "The remaining notes are on the crystal's structure and ground state.", "Learned potentials relaxed some other structures of this formula and put them higher, and DFT didn't calculate them, so one may still be lower."]}, "run_times": {"this_property": ["r²SCAN DFPT Γ-point phonons, permittivity and Born charges with their ground state (3 atoms, 7×7×7 k-mesh, further k-points of its own for the field's response): 17 s on 4 vCPUs (Intel Xeon Platinum 8488C).", "r²SCAN single point with Berry-phase polarisation, 3 runs (3 atoms, 8×8×8 k-mesh): 5 to 21 s each on 4 vCPUs (Intel Xeon), summing to 41 s.", "Together these used 3.9 vCPU-minutes."]}}